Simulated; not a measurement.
{"formula": "Zr4Nb2C3S3", "space_group": "C2/c", "property": "electric field gradients and quadrupole couplings", "method": {"name": "r²SCAN", "program": "dft", "known_error": "In our tests on 74 crystals, 83 quadrupole couplings of various elements lay typically 10% from the measured ones, and within 25% four times in five, though small ones can be far off."}, "notes": ["The gradients are for atoms at rest. Vzz is the tensor's principal value of largest size. A coupling is the size of eQVzz/h, for the isotope's tabulated quadrupole moment Q (Stone, IAEA, INDC(NDS)-0833, 2021). A site's number counts its element's sites in the structure's order."], "caution": "Some of these results are doubtful; see the notes after them.", "structure": {"cell": {"a": 10.169, "b": 5.88, "c": 12.42, "beta": 105.75}, "sites": [["Zr", "8f", 0.1175, 0.0817, 0.1019], ["Zr", "8f", 0.2151, 0.0838, 0.398], ["Nb", "8f", 0.0545, 0.4153, 0.9091], ["C", "4c", 0.25, 0.25, 0], ["C", "8f", 0.0825, 0.2521, 0.5], ["S", "4e", 0, 0.9039, 0.25], ["S", "8f", 0.1606, 0.4225, 0.2496]], "relaxed_in": "r²SCAN", "starting_structure": "a calculated one from the Open Quantum Materials Database"}, "values": {"sites": {"Zr1": {"Vzz_1e21_V_per_m2": 1.2, "asymmetry": 0.07, "isotope": "91Zr", "quadrupole_coupling_size_MHz": 5.12, "highest_NQR_line_MHz": 1.53}, "Zr2": {"Vzz_1e21_V_per_m2": 0.88, "asymmetry": 0.18, "isotope": "91Zr", "quadrupole_coupling_size_MHz": 3.77, "highest_NQR_line_MHz": 1.12}, "Nb": {"Vzz_1e21_V_per_m2": 3.29, "asymmetry": 0.35, "Vzz_axis": "at 53° to its shortest bond (to C)", "isotope": "93Nb", "quadrupole_coupling_size_MHz": 25.5, "highest_NQR_line_MHz": 4.2}, "C1": {"Vzz_1e21_V_per_m2": 0.42, "asymmetry": 0.32}, "C2": {"Vzz_1e21_V_per_m2": 0.45, "asymmetry": 0.27}, "S1": {"Vzz_1e21_V_per_m2": 2.79, "asymmetry": 0.81, "isotope": "33S", "quadrupole_coupling_size_MHz": 4.68, "highest_NQR_line_MHz": 2.58}, "S2": {"Vzz_1e21_V_per_m2": 2.84, "asymmetry": 0.69, "isotope": "33S", "quadrupole_coupling_size_MHz": 4.76, "highest_NQR_line_MHz": 2.56}}}, "ground_state": {"method": "r²SCAN", "program": "dft", "energy_above_hull_meV_per_atom": 20, "magnetic_order": "none"}, "notes_on_the_results": {"notes": ["By Löwdin's projections, Nb's d orbitals hold 4.09 electrons, and dxy + dx²−y² − (dxz + dyz)/2 − dz² is +0.10, with z along the axis of Vzz. These counts move charge from anions to cations, so they compare only between sites with like neighbours, and to about 0.03 electron. A positive imbalance makes Vzz more positive, but uneven p orbitals, which aren't counted, often outweigh it.", "At Zr1, Zr2, C1, C2, S1 and S2, a coarser mesh of k-points may change the gradient by up to a quarter, or by 0.04 × 10²¹ V/m² where it is small.", "Where the asymmetry is near 1, Vzz's sign and axis say little."]}, "run_times": {"this_property": ["r²SCAN single point with electric field gradients, 2 runs (24 atoms): 21 s (605 k-points) and 27 s (288 k-points) on 16 vCPUs.", "r²SCAN single point (24 atoms, 288 k-points): 26 s on 16 vCPUs (AMD EPYC).", "Together these used 20 vCPU-minutes."]}}